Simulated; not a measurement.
{"formula": "RaWO4", "space_group": "I4_1/a", "property": "relaxed structure and formation energy", "method": {"name": "r²SCAN", "program": "dft", "known_error": "On oxides and halides in our tests, it missed measured formation enthalpies by 0.07 eV per atom and volumes by 1% on average."}, "notes": ["A learned potential took the relaxation's first steps, and DFT finished it. No distortion of lower symmetry was looked for, except any that an order of spins or orbitals brings, so the crystal may be unstable against one.", "The values with spin–orbit coupling rest on a further run, with no atom moved. All the others leave it out.", "The hull is built from a list of measured and predicted phases of these elements, in the same method. Most of those were relaxed by a learned potential and then loosely by DFT, which in a few left the potential's cell as it was.", "In our tests the cohesive energies of 22 transition metals missed by 0.4 eV per atom on average, and a compound carries its elements' errors in proportion.", "The formation energy is relative to bcc Ra, bcc W and O₂ molecules.", "Nearly all the compounds of Ra from which the hull is built are copies of like elements' compounds, so a missing competing phase is likelier than usual.", "Radium has no stable isotope, so this crystal is radioactive.", "In a wide-gap oxide of Ti, V, Nb, Ta, Mo or W, the gap in r²SCAN is typically 0 to 15% below the measured edge of absorption, by our tests."], "values": {"formation_energy_eV_per_atom": -2.825, "energy_above_hull_meV_per_atom": 0, "cohesive_energy_eV_per_atom": 6.29, "band_gap_eV": 5.35, "gap_is_direct": true, "least_direct_gap_eV": 5.35, "density_g_per_cm3": 7.29, "volume_Å3_per_atom": 17.98, "magnetic_order": "none", "formation_energy_with_spin_orbit_eV_per_atom": -2.815, "band_gap_with_spin_orbit_eV": 5.29, "least_direct_gap_with_spin_orbit_eV": 5.29, "dimensions_of_bonding": 3, "is_polar": false, "nearest_neighbours_Å": {"W–O": 1.78, "Ra–O": 2.83}, "neighbours": {"Ra": "8 O (4 at 2.83 and 4 at 2.88 Å) [RaO₈ triangular dodecahedron]", "W": "4 O at 1.78 Å [WO₄ tetrahedron]", "O": "1 W at 1.78 Å and 2 Ra at 2.83 and 2.88 Å"}, "lowest_mixture_of_other_formulas": [{"formula": "Ra3W2O9", "space_group": "R-3c", "share_of_atoms": 0.778, "formation_energy_eV_per_atom": -2.864, "structure_is_by_analogy": true}, {"formula": "WO3", "space_group": "Pbcn", "share_of_atoms": 0.222, "formation_energy_eV_per_atom": -2.313, "structure_is_from": "the Materials Project"}], "energy_above_that_mixture_meV_per_atom": -83}, "structure": {"origin_choice": 2, "cell": {"a": 5.739, "c": 13.101}, "sites": [["Ra", "4a", 0, 0.25, 0.125], ["W", "4b", 0, 0.25, 0.625], ["O", "16f", 0.1154, 0.0202, 0.7014]], "relaxed_in": "r²SCAN", "before_relaxation": {"source": "a guess, made by putting other elements into another crystal's structure, with its cell estimated from like compounds, by learned potentials and a fit to DFT's volumes", "space_group": "I4_1/a", "origin_choice": 2, "cell": {"a": 5.786, "c": 13.16}, "sites": [["Ra", "4a", 0, 0.25, 0.125], ["W", "4b", 0, 0.25, 0.625], ["O", "16f", 0.1048, 0.0153, 0.6999]]}}, "notes_on_the_results": {"notes": ["Through its 8 O, Ra shares edges with 4 Ra, and corners with 8 W. Through its 4 O, W shares corners with 8 Ra.", "Another structure of this formula, one built by analogy with a form of BaWO₄, in space group P2_1/c, lies 36 meV per atom above the crystal.", "The relaxed crystal is itself among the listed phases, one built by analogy with a form of BaWO₄.", "No moments survive from a start with parallel spins.", "The band gap is direct, at Γ."]}, "run_times": {"relaxation_and_ground_state": ["The learned potential PET-MAD, first guess at the structure, which DFT may not use (12 atoms): 10 s on 4 vCPUs (AMD EPYC).", "r²SCAN single point, 3 runs (12 atoms): from 4 s (32 k-points) to 18 s (4×4×4 k-mesh, spin-polarised) on 4 vCPUs (AMD EPYC), summing to 34 s.", "r²SCAN relaxation (12 atoms, 4×4×4 k-mesh, 6 steps): 42 s on 4 vCPUs (AMD EPYC).", "r²SCAN single point with band energies, 2 runs (12 atoms, 4×4×4 k-mesh): 5 s (bands at 3 k-points) and 13 s (bands at 62 k-points) on 4 vCPUs (AMD EPYC).", "r²SCAN+SOC single point with band energies (12 atoms, 32 k-points, bands at 8 k-points): 22 s on 16 vCPUs (Intel Xeon).", "Together these used 13 vCPU-minutes."]}}